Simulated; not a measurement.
{"formula": "TiFeC", "space_group": "P-62m", "property": "orbital make-up of the electronic states", "method": {"name": "r²SCAN, with Löwdin's projections of the states", "program": "our DFT code", "known_error": "In our tests on 61 crystals, our DFT code and VASP agreed within 0.05 eV on a centre and 1 point on a share nine times in ten, but another choice of orbitals often changes a share by 10 to 60% of itself, and typically moves a centre by 0.1 eV, or by 0.3 for an early metal's d and 0.7 for a metal's p."}, "notes": ["Our DFT code projects the states on free atoms' orbitals, made orthogonal by Löwdin's method, and our own script averages over energy, so counts and shares are approximate.", "A shell's centre is the mean energy of the middle 80% of its filled states, over all its element's atoms, and its marks are the means around their 10% and 90% points. Its count includes its share of the bonds, so a formally empty shell has one too.", "Energies are from the Fermi level, and states are counted down to −12 eV, or −17 for Ti 3d and C 2p. A shell may have gaps between its marks, so its centre is a mean and needn't be a level. Weight in a distant band can pull a mark far out, and the centre too.", "Densities of states are of both spins, and are converged to about 5%, except beside narrow peaks and in dips. Those at the Fermi level are averaged over about 0.1 eV, so beside a steep edge they take in its tail.", "The rest of the states lies in shells that aren't named, such as most elements' outer s, or in no orbital, as between the atoms. Most metals' empty p shells aren't projected on, so their neighbours' counts and shares take in part of that weight.", "The remaining notes are on the crystal's structure and ground state.", "r²SCAN puts the magnetic metals Cr, Fe and Co too low in energy beside many of their compounds, so one that has been made can seem unstable, most of all where that element is among its competing phases.", "A non-collinear magnetic order, of which none was calculated, may be lower.", "r²SCAN can give a metal moments that are too large, or that the real one lacks, and can choose the wrong order."], "structure": {"cell": {"a": 5.729, "c": 3.033}, "sites": [["Ti", "3f", 0.4109, 0, 0], ["Fe", "3g", 0.7554, 0, 0.5], ["C", "1a", 0, 0, 0], ["C", "2d", "1/3", "2/3", 0.5]], "relaxed_in": "r²SCAN", "starting_structure": "a calculated one from the Open Quantum Materials Database"}, "values": {"filled_shells": {"Ti 3d": {"electrons_per_atom": 2.9, "centre_eV": -3.08, "lower_mark_eV": -7.5, "upper_mark_eV": -0.9}, "Fe 3d": {"electrons_per_atom": 6.8, "centre_eV": -2.55, "lower_mark_eV": -5.3, "upper_mark_eV": -1.0}, "C 2p": {"electrons_per_atom": 3.5, "centre_eV": -4.67, "lower_mark_eV": -6.7, "upper_mark_eV": -2.0}}, "states_at_the_fermi_level_per_eV_per_atom": 0.44, "mean_states_per_eV_per_atom_in_ranges_from_the_fermi_level": {"−1.5 to 0 eV": 0.59, "−0.3 to 0 eV": 0.34, "0 to 0.3 eV": 0.39, "0 to 1.5 eV": 0.58}, "shares_at_the_fermi_level_percent": {"Fe 3d": 44, "Ti 3d": 40, "C 2p": 11, "the rest": 4}, "states_at_the_fermi_level_per_eV_per_atom_of_its_element": {"Ti 3d": 0.54, "Fe 3d": 0.58, "C 2p": 0.15}}, "ground_state": {"method": "r²SCAN", "program": "our DFT code", "energy_above_hull_meV_per_atom": 260, "magnetic_order": "antiferromagnetic"}, "notes_on_the_results": {"notes": ["Within 1.5 eV of the Fermi level the density of states, per eV and atom and averaged over about 0.1 eV, is highest (1.09) at −1.25 eV. Within 1.5 eV of the Fermi level it is lowest (0.23) at −0.35 eV."]}, "run_times": {"this_property": ["Our DFT code, r²SCAN single point with density of states (18 atoms, 288 k-points, 1,848-point k-mesh for the density of states, spin-polarised): 3.6 min on 16 vCPUs (AMD EPYC)."]}}